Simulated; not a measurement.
{"formula": "CsPuTe2", "space_group": "R-3m", "property": "Bader charges", "method": {"name": "r²SCAN+rVV10, with Bader's analysis of the density", "program": "our DFT code", "known_error": "In our tests on over 100 crystals, our DFT code's and VASP's mean charges of an element differed by 0.01 e in the median, and by about 0.3 e at most, in perchlorates, where our DFT code's match a calculation with all the electrons."}, "notes": ["A Bader charge is not an oxidation state: in a salt it's usually smaller, and in an alloy it also counts how the atoms share the space.", "Our own script averages the atoms' charges, and gives any maximum of the density on a bond between two like atoms of a non-metal or metalloid to those atoms.", "The values leave out spin–orbit coupling.", "The remaining notes are on the crystal's structure and ground state.", "A partly filled 5f shell has several states in r²SCAN, and a calculation can end in one that is up to 0.1 eV per atom above the lowest, with another gap and another ranking of the magnetic orders.", "r²SCAN+rVV10 can choose the wrong magnetic order, or give one to a crystal that really has none."], "caution": "The crystal's structure or ground state is in some doubt; see the notes after the results.", "structure": {"cell": {"a": 4.636, "c": 26.362}, "sites": [["Cs", "3a", 0, 0, 0], ["Pu", "3b", 0, 0, 0.5], ["Te", "6c", 0, 0, 0.2309]], "relaxed_in": "r²SCAN+rVV10", "starting_structure": "a calculated one from the Alexandria database"}, "values": {"mean_charges_e": {"Cs": 0.76, "Pu": 1.63, "Te": -1.19}, "mean_basin_volumes_Å3": {"Cs": 40.7, "Pu": 23.8, "Te": 49.4}}, "ground_state": {"method": "r²SCAN+rVV10", "program": "our DFT code", "energy_above_hull_meV_per_atom": 0, "magnetic_order": "ferromagnetic", "kind_of_order_is_decided_in_this_method": false}, "notes_on_the_results": {"notes": ["The remaining notes are on the crystal's structure and ground state.", "The ground state's moments on plutonium are the spins alone, without the orbital moments that spin–orbit coupling brings. The real moments on plutonium, and their order, may be quite different, or they may vanish.", "The magnetic order is undecided, since the lowest states are too close to rank with confidence.", "A distortion to a lower symmetry strains the crystal by up to 1.2%, which is averaged out in the structure that is given.", "In r²SCAN+rVV10, a gap as narrow as this crystal's is often half the real one, or less."]}, "run_times": {"this_property": ["Our DFT code, r²SCAN+rVV10 single point with Bader charges (4 atoms, 256 k-points, spin-polarised): 2.6 min on 4 vCPUs (Intel Xeon)."]}}